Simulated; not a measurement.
{"formula": "CdMoTeO6", "space_group": "P-42_1m", "property": "the gap and the moments in a hybrid functional", "method": {"name": "a hybrid functional, starting from the crystal as relaxed in r²SCAN+rVV10", "program": "dft", "settings": {"hybrid": "r2SCANh"}, "run_in": "r²SCANh", "as_run": ["The DFT code calculated the crystal as relaxed in r²SCAN+rVV10, with no atom moved, in r²SCANh, which has 10% exact exchange at every range, with the rest of exchange and correlation from r²SCAN."], "in_general": "Bands and any moments are made self-consistent in the hybrid from the ground state's magnetic order, with atoms held and without spin–orbit coupling. The less a crystal screens, the more exact exchange it needs. In our tests against 125 nonmagnetic solids' measured gaps, HSE06 was mostly nearer where PBE0 gave under 5 eV, which averaged 0.5 too wide. PBE0 was nearer above. Beyond 6.5 eV both fell short. The DFT code gives the levels and the moments, and our own scripts find the band edges among them."}, "notes": ["The DFT code calculated the crystal as relaxed in r²SCAN+rVV10, with no atom moved, in r²SCANh, which has 10% exact exchange at every range, with the rest of exchange and correlation from r²SCAN."], "structure": {"cell": {"a": 5.261, "c": 8.991}, "sites": [["Cd", "2a", 0, 0, 0], ["Mo", "2c", 0, 0.5, 0.3155], ["Te", "2c", 0, 0.5, 0.7383], ["O", "4e", 0.1821, 0.6821, 0.4321], ["O", "4e", 0.2823, 0.7823, 0.7869], ["O", "4e", 0.306, 0.806, 0.1258]], "relaxed_in": "r²SCAN+rVV10", "starting_structure": "a measured one from the Crystallography Open Database"}, "values": {"band_gap_by_r²SCANh_in_eV": 4.19}, "notes_on_the_results": {"notes": ["Band gap (r²SCANh): 4.19 eV, indirect, from A to a point near k = (0.46, 0, 0.5). The least direct gap is 4.27 eV, at a point near k = (0.46, 0, 0.5). r²SCAN+rVV10's own gap is 3.46 eV, from a point near k = (0.21, 0, 0.5) to a point near k = (0.46, 0, 0.5), and its least direct gap is 3.54 eV. Here k is in the reciprocal axes of the conventional cell."]}, "run_times": {"this_calculation": ["r²SCANh single point with band energies (18 atoms, 32 k-points, bands at 3 k-points): 67 s on 16 vCPUs (Intel Xeon)."]}}